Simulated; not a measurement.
{"formula": "RbGaSn2F8", "space_group": "P-1", "property": "refractive index and optical absorption", "method": {"name": "r²SCAN+rVV10 by independent particles, moved to HSE06's gap, without excitons, local fields, phonons or spin–orbit coupling", "program": "dft", "known_error": "In our tests on 54 crystals with direct gaps over 1.2 eV, it missed the refractive index measured below the gap by 3% on average, while Abbe numbers were about a quarter too high, and absorption near the edge was often only half the measured."}, "notes": ["The onsets rest on HSE06's gap, which is too narrow in such halides, and leave out excitons, which lower a real edge and so take back part of that error. In our tests on five, that gap lay from 1.5 eV under the measured edge of absorption to 0.3 above it.", "Coordinates of k are in the reciprocal axes of the conventional cell.", "The remaining notes are on the crystal's structure and ground state.", "The gap of a halide in r²SCAN+rVV10 is typically 25 to 35% too narrow, by our tests."], "caution": "The crystal's structure or ground state is in some doubt; see the notes after the results.", "structure": {"cell": {"a": 4.906, "b": 6.407, "c": 6.647, "alpha": 107.01, "beta": 102.89, "gamma": 97.21}, "sites": [["Rb", "1a", 0, 0, 0], ["Ga", "1f", 0.5, 0, 0.5], ["Sn", "2i", 0.7429, 0.5549, 0.2586], ["F", "2i", 0.3859, 0.2441, 0.4272], ["F", "2i", 0.1223, 0.8373, 0.3652], ["F", "2i", 0.412, 0.1336, 0.7686], ["F", "2i", 0.2773, 0.4429, 0.0721]], "relaxed_in": "r²SCAN+rVV10", "starting_structure": "a calculated one from the Alexandria database"}, "values": {"refractive_index_at_long_wavelengths": 1.67, "electronic_permittivity": 2.8, "refractive_index_at_589_nm": 1.71, "refractive_index_at_589_nm_by_polarisation": {"at 46° from b": 1.67, "at 44° from b": 1.7, "at 43° from c": 1.74}, "birefringence_at_long_wavelengths": 0.057, "birefringence_at_589_nm": 0.068, "abbe_number": 30, "onset_of_direct_absorption_at_1_per_μm_eV": 5.11, "onset_above_band_gap_eV": 0.72, "onset_of_direct_absorption_at_10_per_μm_eV": 5.52, "direct_absorption_at_589_nm_per_μm": 0, "efficiency_of_an_ideal_solar_cell_0.5_μm_thick_by_direct_absorption_percent": 0.0}, "ground_state": {"method": "r²SCAN+rVV10", "program": "dft", "energy_above_hull_meV_per_atom": 19, "magnetic_order": "none"}, "notes_on_the_results": {"notes": ["Every transition is moved up by 0.76 eV, which makes the least direct gap 4.45 eV, as in HSE06. The band gap in HSE06 is 4.39 eV, and without phonons nothing is absorbed between the two.", "The transition across r²SCAN+rVV10's least direct gap, at the zone-boundary point k = (0, 0.5, 0), is forbidden or nearly so: its Kane energy 2|p|²/m is under 0.01 eV. The first transition at that point whose mean Kane energy is 1 eV or more lies 1.25 eV higher.", "Direct absorption that is under 1 per μm, but can still matter in a thick piece, begins at the least direct gap of 4.45 eV.", "Some polarisation reaches 1 per μm at 5.06 eV, and at 5.63 eV all of them do, a spread of 0.57 eV. The first polarisation lies at 45° from b and the last at 48° from a, 79° apart.", "Up to 11 eV, the mean ε₂, smoothed by 0.1 eV, has peaks of 4.3 at 6.4 eV and 1.8 at 9.2 eV.", "The remaining notes are on the crystal's structure and ground state.", "The crystal's strongest bonds, judged by their lengths, formed layers before its relaxation, and now form a three-dimensional network."]}, "run_times": {"this_property": ["HSE06 single point with band energies (12 atoms, 36 k-points, bands at 4 k-points): 26 s on 16 vCPUs (Intel Xeon).", "r²SCAN+rVV10 single point with independent-particle optics (12 atoms, 96 k-points, 48-point k-mesh for the optics, 93 bands, k·p interpolation between the k-points): 20 s on 16 vCPUs (Intel Xeon).", "r²SCAN+rVV10 single point with independent-particle optics (12 atoms, 96 k-points, 1 k-point for the optics, 23 empty bands): 15 s on 16 vCPUs (Intel Xeon).", "Together these used 16 vCPU-minutes."]}}